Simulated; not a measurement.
{"formula": "Li3Mg2RhO6", "space_group": "C2/m", "property": "relaxed structure and formation energy", "method": {"name": "r²SCAN", "program": "dft", "known_error": "On oxides and halides in our tests, it missed measured formation enthalpies by 0.07 eV per atom and volumes by 1% on average. Its competing phases and elements may have used any of our builds. Put on one zero, their energies agreed within 0.13 meV per atom in nine of ten, but about one magnetic run in fifty ended in another state."}, "notes": ["A learned potential took the relaxation's first steps, and DFT finished it. No distortion of lower symmetry was looked for, except any that an order of spins or orbitals brings, so the crystal may be unstable against one.", "The hull is built from a list of measured and predicted phases of these elements, in the same method. Most of those were relaxed by a learned potential and then loosely by DFT, which in a few left the potential's cell as it was.", "In our tests the cohesive energies of 22 transition metals missed by 0.4 eV per atom on average, and a compound carries its elements' errors in proportion.", "A label such as Li1 counts that element's sites, in the structure's order.", "The formation energy is relative to bcc Li, hcp Mg, fcc Rh and O₂ molecules.", "Our list of phases has no other structure of this formula, so none was compared.", "Its gap is called direct or indirect in the zone of the magnetic cell, which is twice as large as the crystal's primitive cell and folds its bands.", "The calculation leaves out spin–orbit coupling, which is strong on Rh, and can change or remove the moments, and with them the order and any gap.", "r²SCAN can choose the wrong magnetic order, or give one to a crystal that really has none."], "caution": "Some of these results are doubtful; see the notes after them.", "values": {"formation_energy_eV_per_atom": -2.054, "energy_above_hull_meV_per_atom": 12, "cohesive_energy_eV_per_atom": 4.61, "band_gap_eV": 0.08, "gap_is_direct": false, "least_direct_gap_eV": 0.11, "density_g_per_cm3": 4.1, "volume_Å3_per_atom": 9.06, "magnetic_order": "antiferromagnetic", "kind_of_order_is_decided_in_this_method": true, "net_moment_μB_per_formula_unit": 0.0, "dimensions_of_bonding": 3, "is_polar": false, "nearest_neighbours_Å": {"Rh–O": 1.94, "Mg–O": 2.06, "Li–O": 2.09}, "neighbours": {"Li1": "6 O (4 at 2.11 and 2 at 2.21 Å) [LiO₆ octahedron, angles 85 to 95°]", "Li2": "6 O (2 at 2.09, 2 at 2.11 and 2 at 2.20 Å) [LiO₆ octahedron, angles 84 to 94°]", "Mg": "6 O (2 at 2.06, 2 at 2.07 and 2 at 2.08 Å) [MgO₆ octahedron, angles 83 to 94°]", "Rh": "6 O (2 at 1.94 and 4 at 1.99 Å) [RhO₆ octahedron]", "O1": "1 Rh at 1.94 Å, 2 Mg at 2.08 Å and 3 Li (2 at 2.11 and 1 at 2.21 Å)", "O2": "1 Rh at 1.99 Å, 2 Mg at 2.06 and 2.07 Å and 3 Li (1 at 2.09, 1 at 2.11 and 1 at 2.20 Å)"}, "shortest_distances_of_other_pairs_Å": {"Li–Li": 2.93, "Li–Rh": 2.93, "Mg–Mg": 2.94, "Li–Mg": 2.94, "Mg–Rh": 2.95}, "lowest_mixture_of_other_formulas": [{"formula": "Li3RhO4", "space_group": "C2/m", "share_of_atoms": 0.667, "formation_energy_eV_per_atom": -1.613, "structure_is_from": "OQMD"}, {"formula": "MgO", "space_group": "Fm-3m", "share_of_atoms": 0.333, "formation_energy_eV_per_atom": -2.973, "structure_is_from": "the Materials Project"}], "energy_above_that_mixture_meV_per_atom": 12}, "structure": {"cell": {"a": 5.105, "b": 8.886, "c": 5.078, "beta": 109.34}, "sites": [["Li", "2a", 0, 0, 0], ["Li", "4g", 0, 0.335, 0], ["Mg", "4h", 0, 0.1684, 0.5], ["Rh", "2d", 0, 0.5, 0.5], ["O", "4i", 0.26, 0, 0.7271], ["O", "8j", 0.2372, 0.3398, 0.7339]], "relaxed_in": "r²SCAN", "before_relaxation": {"source": "a calculated one from the Open Quantum Materials Database", "space_group": "C2/m", "cell": {"a": 5.115, "b": 8.858, "c": 5.077, "beta": 109.68}, "sites": [["Li", "2a", 0, 0, 0], ["Li", "4g", 0, 0.3371, 0], ["Mg", "4h", 0, 0.167, 0.5], ["Rh", "2d", 0, 0.5, 0.5], ["O", "4i", 0.2543, 0, 0.7326], ["O", "8j", 0.2398, 0.3385, 0.7354]]}}, "notes_on_the_results": {"notes": ["Through its 6 O, each Li shares edges with 6 Li, 4 Mg and 2 Rh, and corners with 4 Mg and 2 Rh. Through its 6 O, Mg shares edges with 6 Li, 3 Mg and 3 Rh, and corners with 6 Li. Through its 6 O, Rh shares edges with 6 Li and 6 Mg, and corners with 6 Li.", "The relaxed crystal is itself among the listed phases, one from OQMD.", "Without a U, the gap in r²SCAN of a compound with moments on an open d shell can be several times too narrow."]}, "run_times": {"relaxation_and_ground_state": ["The learned potential PET-MAD, first guess at the structure, which DFT may not use (12 atoms): 19 s on 4 vCPUs (AMD EPYC).", "r²SCAN single point, 4 runs (12 atoms): from 11 s (192 k-points, light settings) to 31 s (192 k-points, spin-polarised, light settings) on 4 vCPUs (Intel Xeon), summing to 80 s.", "r²SCAN single point, 9 runs (spin-polarised): from 8 s (24 atoms, 96 k-points, light settings) to 49 s (24 atoms, 432 k-points) on 16 vCPUs, summing to 3.2 min.", "r²SCAN relaxation, 2 runs (spin-polarised): 22 s (12 atoms, 360 k-points, 9 steps) and 56 s (24 atoms, 245 k-points, 7 steps) on 16 vCPUs.", "r²SCAN single point with band energies, 2 runs (24 atoms, 432 k-points, spin-polarised): 14 s (bands at 48 k-points) and 38 s (bands at 360 k-points) on 16 vCPUs (AMD EPYC).", "Together these used 92 vCPU-minutes."]}}